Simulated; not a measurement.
{"material": "P4/mmm CuAu(101) on F-43m ZnTe(110)", "family": "metals on semiconductors and insulators", "design": {"substrate": "ZnTe", "film": "CuAu", "fit": 1}, "method": "One abrupt interface between two stoichiometric slabs in vacuum, at 0 K, with the film strained to the substrate. Indices are on the axes of each space group's standard setting. Each crystal was relaxed beforehand in r²SCAN+rVV10 in VASP. The learned potential PET-MAD ranked its faces and endings, and with D3 chose the arrangement, and but for magnetic metals and some other magnets set the film's thinning and inner displacements and each slab's far face, which DFT holds as they are. r²SCAN+rVV10 in our DFT code (PAW, 480 eV, dipole correction) relaxed up to 6 Å on each side of the interface, and the same atoms of each slab alone, for up to three pairs of endings. The values are those of the pair with the highest work of separation less the cost of its two cuts, which is the potential's less what the bare slabs gain in DFT. Band edges are those of the unstrained bulk crystals in HSE06, plus any spin–orbit shift from r²SCAN in VASP, lined up by the atoms' potentials in each slab's middle, and followed to the interface along any field there.", "check_against_measurements": {"summary": "The barriers were compared with published measurements on 249 pairs, whatever face was measured and with a pair's two barriers related by its measured gap, and were 0.45 eV off for electrons and 0.53 for holes (root mean square), with the largest misses on wide gaps. Their differences between two substrates under one metal beat predicting none, though for electrons only narrowly without the gaps of over 5 eV, but those between two metals on one substrate didn't: they were 0.44 eV off against 0.38, though 70% of those measured at 0.2 eV or more had the right sign. The works were compared with those of 62 pairs, mostly from liquid drops on ceramics or glass and then raised by 28% (the median by which the solid metals' calculated surface energies exceed their liquids' measured surface tensions), and were 0.76 J/m² too high on average, most of all on nitrides, SiC and diamond, and their differences were worse than predicting none (1.04 against 0.54 J/m²). The dipole is unchecked. Where two metals' barriers were calculated to differ by 0.65 eV or more, the measured difference was typically a third of that, so a ranking of metals is the calculation's, and may not hold in real contacts. The 25 electron barriers that were calculated at 0.6 eV or less, with 1.5 eV or more for holes, were 0.5 eV too low on average. About a fifth of the library was added after this comparison: most of its magnets, ordered alloys and semimetals, every crystal of over 24 atoms, and those with Pr, Nd or a noble gas. Eleven electron barriers with those metals, seven of them Cr's, were then 0.77 eV off, or 0.43 without Cr on BN, which was 2.2 eV too low. Three more were stopped unfinished.", "properties": {"electron barrier": {"bar": "missed, with an error in a change of substrate of 0.63 eV, against a bar of 0.40 and 1.31 for predicting no change", "least_change_taken_as_resolved": "0.65 eV"}, "hole barrier": {"bar": "missed, with an error in a change of substrate of 0.80 eV, against a bar of 0.40 and 1.71 for predicting no change", "least_change_taken_as_resolved": "0.8 eV"}}, "failed": {"a barrier's change between two metals on one substrate": "an error of 0.44 eV, against a bar of 0.40 and 0.38 for predicting no change", "work of separation": "an error in a change of 1.04 J/m², against a bar of 0.45 and 0.54 for predicting no change"}}, "warnings": ["Nothing tests how far the two crystals would react in time, or whether this interface could be grown. Other faces, endings or oxygen contents can give very different values."], "caution": "Some of these results are doubtful; see the notes after them.", "substrate": {"formula": "ZnTe", "space_group": "F-43m", "face": "(110)", "cells_in_the_ending": 1, "outer_planes_before_relaxing": "ZnTe, ZnTe at 2.2 Å", "on_the_relaxed_bare_face": "each element's outermost atom lies at a depth of 0.0 Å for Te and 0.7 Å for Zn", "hse06_gap_eV": 2.03, "r2scan_rvv10_gap_without_spin_orbit_coupling_eV": 1.83, "spin_orbit_coupling_included": true, "bare_ionisation_energy_eV": 5.37, "bare_electron_affinity_eV": 3.34}, "film": {"formula": "CuAu", "space_group": "P4/mmm", "face": "(101)", "cells_in_the_ending": 1, "outer_planes_before_relaxing": "CuAu, CuAu at 2.2 Å", "on_the_relaxed_bare_face": "each element's outermost atom lies at a depth of 0.0 Å for Au and 0.1 Å for Cu", "note": "The lattice lengths are the unstrained crystal's, and the bare levels the strained film's.", "bare_work_function_eV": 5.02}, "fit": "2 cells of CuAu(101) on 1 of ZnTe(110), with [10-1] along [1-10], in 26.2 Å² and 42 atoms; the film is strained by +5.0% and −4.1% in the plane and −1.4% along its normal", "values": {"electron_barrier_eV": 1.08, "hole_barrier_eV": 0.96, "work_of_separation_J_per_m2": 1.12, "shortest_distance_across_A": 2.57, "interface_dipole_eV": 0.61}, "standard_errors": {}, "definitions": {"electron_barrier_eV": "The substrate's conduction edge less the Fermi level.", "hole_barrier_eV": "The Fermi level less the substrate's valence edge.", "work_of_separation_J_per_m2": "The energy to part the interface into two relaxed slabs, with the film still strained.", "shortest_distance_across_A": "The shortest distance between an atom of the substrate and one of the film.", "interface_dipole_eV": "How far joining raises the film's levels against the substrate's, from where a common vacuum level puts them."}, "search": ["the learned potential PET-MAD, with D3's dispersion, relaxed 32 placings, and has a work of separation of 1.16 J/m² for this one", "ZnTe ends, before relaxing and in one cell of its face, in ZnTe, ZnTe at 2.2 Å", "CuAu ends, before relaxing and in one cell of its face, in CuAu, CuAu at 2.2 Å", "CuAu's (101) is (111) on the fcc-like axes that are often used for it"], "other_endings": [], "bonding": "shortest distance across 2.57 Å (Au–Zn, the film's atom first); contacts within 1.17 times their covalent radii and 0.7 Å of both atoms' shortest: Au–Zn 7.6 per nm² at 2.57–2.69 Å, Cu–Te 7.6 per nm² at 2.60–2.81 Å, Cu–Zn 7.6 per nm² at 2.84–2.91 Å", "structure": {"cell_A": [[4.303, 0.0, 0.0], [0.0, 6.085, 0.0], [0.0, 0.0, 44.8]], "symbols": "Zn Te Zn Te Zn Te Zn Te Zn Te Zn Te Zn Te Zn Te Zn Te Cu Au Cu Au Cu Au Cu Au Cu Au Cu Au Cu Au Cu Au Cu Au Cu Au Cu Au Cu Au", "substrate_atoms": 18, "positions_from_the_learned_potential_A": [[4.3, 5.62, 7.88], [2.15, 4.4, 7.15], [2.15, 3.06, 9.41], [4.3, 1.53, 9.52], [0.0, 6.07, 11.66], [2.15, 4.55, 11.62], [2.15, 3.04, 13.79], [0.0, 1.52, 13.79], [0.0, 0.0, 15.94], [2.15, 4.56, 15.94], [2.15, 3.04, 18.09], [0.0, 1.52, 18.09], [0.01, 0.01, 20.24], [2.16, 4.58, 20.22], [2.16, 3.01, 22.29], [0.01, 1.53, 22.41], [4.29, 0.16, 24.65], [2.15, 4.55, 24.45], [0.65, 0.25, 37.55], [2.79, 1.77, 37.65], [2.69, 0.25, 35.48], [0.54, 1.77, 35.39], [0.44, 0.25, 33.26], [2.59, 1.77, 33.26], [2.46, 0.26, 31.08], [0.31, 1.77, 31.11], [0.17, 0.28, 28.96], [2.32, 1.78, 28.9], [2.26, 0.3, 26.7], [0.11, 1.76, 26.68], [0.65, 3.29, 37.55], [2.79, 4.81, 37.65], [2.69, 3.29, 35.48], [0.54, 4.81, 35.39], [0.44, 3.29, 33.26], [2.59, 4.81, 33.26], [2.46, 3.29, 31.09], [0.31, 4.81, 31.11], [0.16, 3.26, 28.95], [2.32, 4.81, 28.93], [2.26, 3.23, 26.7], [0.11, 4.8, 26.89]], "relaxed_positions_A": [[4.3, 5.62, 7.88], [2.15, 4.4, 7.15], [2.15, 3.06, 9.41], [4.3, 1.53, 9.52], [0.0, 6.07, 11.66], [2.15, 4.55, 11.62], [2.15, 3.04, 13.79], [0.0, 1.52, 13.79], [0.0, 0.0, 15.94], [2.15, 4.56, 15.94], [2.15, 3.04, 18.09], [0.0, 1.52, 18.09], [0.02, 0.02, 20.26], [2.17, 4.59, 20.22], [2.19, 3.02, 22.3], [0.04, 1.53, 22.42], [4.36, 0.21, 24.71], [2.21, 4.6, 24.44], [0.62, 0.23, 37.56], [2.76, 1.75, 37.66], [2.66, 0.23, 35.49], [0.51, 1.75, 35.41], [0.41, 0.23, 33.28], [2.56, 1.75, 33.28], [2.44, 0.24, 31.07], [0.29, 1.75, 31.12], [0.14, 0.24, 28.98], [2.28, 1.75, 28.87], [2.25, 0.28, 26.62], [0.1, 1.76, 26.75], [0.62, 3.27, 37.56], [2.76, 4.79, 37.66], [2.66, 3.27, 35.49], [0.51, 4.79, 35.41], [0.41, 3.27, 33.28], [2.56, 4.79, 33.28], [2.44, 3.26, 31.08], [0.29, 4.79, 31.13], [0.13, 3.25, 29.0], [2.29, 4.8, 28.92], [2.25, 3.21, 26.63], [0.1, 4.75, 26.9]], "largest_force_eV_per_A": 0.017}, "notes_on_the_results": {"known_limit": "Against measurements of liquid metals on crystals with a gap, this method's works of separation did worse than predicting no change. They are those of ideal, clean faces, and can be many times the measured ones, above all on diamond, SiC and nitrides. Our DFT code often warns that a k-mesh, which is shifted off Γ, lacks the crystal's symmetry. For 107 bulk crystals with that warning, the HSE06 gaps were within 0.1 eV of VASP's. Its effect on the slabs is untested. ", "warnings": ["The calculated cell of CuAu differs in shape from its measured one by over 5%, so the fit and the strains may not be the real crystal's."]}, "run_times": ["structure search with the learned potential PET-MAD and D3 (42 atoms): 50 s on 16 vCPUs (Intel Xeon).", "r²SCAN+rVV10 potentials and edges of a bulk crystal in our DFT code (2 atoms): 4 s on 16 vCPUs (AMD EPYC).", "HSE06 band edges of a bulk crystal in our DFT code (2 atoms): 26 s on 16 vCPUs (Intel Xeon).", "r²SCAN+rVV10 relaxation of a slab in our DFT code, 3 runs (18 to 42 atoms): 16 to 148 s each on 16 vCPUs (AMD EPYC, Intel Xeon).", "r²SCAN+rVV10 single point of a slab in our DFT code, 3 runs (18 to 42 atoms): 27 to 112 s each on 16 vCPUs (AMD EPYC, Intel Xeon)."]}